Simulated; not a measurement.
{"formula": "AgCdO2", "space_group": "C2/m", "property": "band gap", "method": {"name": "HSE06, without phonons or spin–orbit coupling, but for the values that name the coupling", "program": "dft", "known_error": "In our one test on a compound with trivalent Cu, Ag or Au, the mixed-valent AgO, HSE06's gap was a few tenths of an eV narrower than the measured one, though it often overstates other metals' gaps between d levels."}, "notes": ["HSE06's band edges were sought on its k-mesh, at points where the ground state's bands lie at or near their edges, and where its own levels pointed to a narrower gap. So a place that symmetry doesn't fix is usually taken from those bands, and is only rough.", "The change that spin–orbit coupling makes to the gap is from HSE06 made self-consistent with it.", "Coordinates of k are in the reciprocal axes of the conventional cell."], "caution": "The crystal's structure or ground state is in some doubt; see the notes after the results.", "structure": {"cell": {"a": 6.722, "b": 9.166, "c": 3.38, "beta": 92.21}, "sites": [["Ag", "2a", 0, 0, 0], ["Ag", "2b", 0, 0.5, 0], ["Cd", "4f", 0.25, 0.25, 0.5], ["O", "4g", 0, 0.2266, 0], ["O", "4i", 0.2499, 0, 0.3726]], "relaxed_in": "r²SCAN", "starting_structure": "a calculated one from the Materials Project"}, "values": {"band_gap_eV": 0.69, "gap_type": "indirect", "valence_top_at": "zone-boundary point k = (0, 1, 0.5)", "conduction_bottom_at": "zone-boundary point k = (0.5, 0.5, −0.5)", "least_direct_gap_eV": 0.96, "least_direct_gap_at": "near k = (0.23, 0.61, −0.37)", "band_gap_with_spin_orbit_eV": 0.68, "least_direct_gap_with_spin_orbit_eV": 0.96}, "ground_state": {"method": "r²SCAN", "program": "dft", "energy_above_hull_meV_per_atom": 6, "band_gap_eV": 0.08, "magnetic_order": "none"}, "notes_on_the_results": {"notes": ["In hindsight, the test on AgO probably shows no error of HSE06's.", "The remaining notes are on the crystal's structure and ground state.", "Only estimates put some other structures of this formula higher, so one may still be lower. They rest partly on a stored DFT result in the DFT code's r²SCAN, and partly on a structure that a learned potential relaxed, and DFT didn't."]}, "run_times": {"this_property": ["HSE06 single point with band energies, 3 runs (8 atoms, 128 k-points): from 9 s (bands at 3 k-points) to 20 s (bands at 15 k-points) on 16 vCPUs, summing to 48 s.", "HSE06 single point (8 atoms, 128 k-points): 7 s on 16 vCPUs (AMD EPYC).", "r²SCAN+SOC single point with band energies (8 atoms, 250 k-points, with a search for the band edges over many further k-points): 19 s on 16 vCPUs (Intel Xeon).", "HSE06+SOC single point with band energies, 3 runs (8 atoms, 128 k-points): from 2.0 min (bands at 2 k-points) to 2.1 min (bands at 15 k-points) on 16 vCPUs (Intel Xeon), summing to 6.0 min.", "Together these used 1.9 vCPU-hours."]}}